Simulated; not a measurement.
{"formula": "Gd2RuGa6", "space_group": "Fm-3m", "property": "relaxed structure and formation energy", "method": {"name": "r²SCAN", "program": "dft", "known_error": "On alloys and other crystals with few anions or none in our tests, it missed measured formation enthalpies by 0.05 eV per atom and volumes by 1.5% on average. Its competing phases and elements may have used any of our builds. Put on one zero, their energies agreed within 0.13 meV per atom in nine of ten, but about one magnetic run in fifty ended in another state."}, "notes": ["A learned potential took the relaxation's first steps, and DFT finished it. No distortion of lower symmetry was looked for, except any that an order of spins or orbitals brings, so the crystal may be unstable against one.", "The hull is built from a list of measured and predicted phases of these elements, in the same method. Most of those were relaxed by a learned potential and then loosely by DFT, which in a few left the potential's cell as it was.", "In our tests the cohesive energies of 22 transition metals missed by 0.4 eV per atom on average, and a compound carries its elements' errors in proportion.", "The states at the Fermi level are averaged over about 0.1 eV.", "The formation energy is relative to ferromagnetic hcp Gd, hcp Ru and α-Ga.", "Our list of phases has no other structure of this formula, so none was compared.", "r²SCAN can choose the wrong magnetic order in a metal."], "values": {"formation_energy_eV_per_atom": -0.61, "energy_above_hull_meV_per_atom": 32, "cohesive_energy_eV_per_atom": 4.1, "band_gap_eV": 0.0, "states_at_fermi_level_per_eV_per_atom": 0.53, "unenhanced_sommerfeld_coefficient_mJ_per_K2_per_mol_of_atoms": 1.26, "density_g_per_cm3": 8.28, "volume_Å3_per_atom": 18.58, "magnetic_order": "antiferromagnetic", "kind_of_order_is_decided_in_this_method": true, "net_moment_μB_per_formula_unit": 0.0, "dimensions_of_bonding": 3, "is_polar": false, "nearest_neighbours_Å": {"Ru–Ga": 2.49, "Gd–Ga": 3.11}, "neighbours": {"Gd": "12 Ga at 3.11 Å [cuboctahedron]", "Ru": "6 Ga at 2.49 Å [octahedron]", "Ga": "1 Ru at 2.49 Å, 4 Ga at 2.67 Å and 4 Gd at 3.11 Å"}, "shortest_distances_of_other_pairs_Å": {"Gd–Ru": 3.79}, "lowest_mixture_of_other_formulas": [{"formula": "GdGa2", "space_group": "P6/mmm", "share_of_atoms": 0.667, "formation_energy_eV_per_atom": -0.743, "structure_is_from": "the Materials Project"}, {"formula": "RuGa2", "space_group": "Fddd", "share_of_atoms": 0.333, "formation_energy_eV_per_atom": -0.439, "structure_is_from": "the Materials Project"}], "energy_above_that_mixture_meV_per_atom": 32}, "structure": {"cell": {"a": 8.746}, "sites": [["Gd", "8c", 0.25, 0.25, 0.25], ["Ru", "4a", 0, 0, 0], ["Ga", "24e", 0.2841, 0, 0]], "relaxed_in": "r²SCAN", "before_relaxation": {"source": "a guess, made by putting other elements into another crystal's structure, and relaxing or resizing it with learned potentials", "space_group": "Fm-3m", "cell": {"a": 8.734}, "sites": [["Gd", "8c", 0.25, 0.25, 0.25], ["Ru", "4a", 0, 0, 0], ["Ga", "24e", 0.2841, 0, 0]]}}, "notes_on_the_results": {"notes": ["The relaxed crystal is itself among the listed phases, one built by analogy with a form of Gd₂MnGa₆."]}, "run_times": {"relaxation_and_ground_state": ["The learned potential PET-OMat, first guess at the structure, which DFT may not use (9 atoms): 14 s on 4 vCPUs (AMD EPYC).", "r²SCAN single point, 6 runs (spin-polarised): from 6 s (9 atoms, 4×4×4 k-mesh) to 16 s (18 atoms, 108 k-points, light settings) on 4 vCPUs (AMD EPYC), summing to 61 s.", "r²SCAN single point, 2 runs (18 atoms, spin-polarised): 9 s (108 k-points, light settings) and 19 s (256 k-points) on 16 vCPUs (Intel Xeon).", "r²SCAN relaxation (9 atoms, 6×6×6 k-mesh, spin-polarised, 5 steps): 15 s on 16 vCPUs (Intel Xeon).", "r²SCAN single point with band energies (18 atoms, 256 k-points, bands at 88 k-points, spin-polarised): 22 s on 16 vCPUs (AMD EPYC).", "Together these used 22 vCPU-minutes."]}}